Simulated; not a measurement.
{"formula": "InGa2AlO6", "space_group": "C2/c", "property": "Seebeck coefficient against doping and temperature", "of": {"carriers": "holes"}, "method": {"name": "Boltzmann equation at a constant relaxation time, on r²SCAN's bands with spin–orbit coupling", "program": "The DFT code and BoltzTraP2 26.3.1"}, "notes": ["BoltzTraP2 interpolated the bands from 322 k-points that symmetry leaves distinct, and misses further points near the edges by about 1 meV.", "Each mass is that of one parabolic band with as many holes and the same conductivity or Seebeck coefficient.", "While one sign of carrier conducts, the coefficient depends on how the relaxation time changes with energy, and not on its length. The second set of values has scattering in proportion to the density of states, which in doped crystals missed measurements by more, nearly always falling short, and sometimes had the wrong sign.", "Doping only moves the Fermi level in the static crystal's bands, which is crude at 10²¹ per cm³. Phonon drag and polarons are left out, and whether the crystal can be so doped or so heated isn't calculated.", "The remaining notes are on the crystal's structure and ground state.", "The gap in r²SCAN is typically 20 to 30% too narrow, by our tests."], "caution": "Some of these results are doubtful; see the notes after them.", "structure": {"cell": {"a": 9.428, "b": 8.991, "c": 5.25, "beta": 98.16}, "sites": [["In", "4e", 0, 0.0942, 0.25], ["Ga", "8f", 0.1839, 0.4078, 0.2956], ["Al", "4e", 0, 0.7224, 0.25], ["O", "8f", 0.1054, 0.2638, 0.0769], ["O", "8f", 0.1162, 0.102, 0.6391], ["O", "8f", 0.1315, 0.4135, 0.6269]], "relaxed_in": "r²SCAN", "starting_structure": "a calculated one from the Alexandria database"}, "values": {"net_doping_per_cm3": [1e+18, 1e+19, 1e+20, 1e+21], "seebeck_coefficient_microvolt_per_K": {"300 K": [702, 504, 306, 118], "600 K": [763, 564, 366, 168], "900 K": [790, 592, 393, 194]}, "seebeck_coefficient_with_scattering_by_density_of_states_microvolt_per_K": {"300 K": [670, 472, 276, 94], "600 K": [735, 536, 338, 142], "900 K": [767, 568, 370, 171]}, "seebeck_coefficient_by_axis_microvolt_per_K": {"best conducting": {"300 K": [703, 504, 307, 120], "600 K": [764, 565, 367, 169], "900 K": [789, 591, 392, 192]}, "second": {"300 K": [703, 505, 307, 113], "600 K": [758, 560, 361, 163], "900 K": [794, 596, 398, 201]}, "third": {"300 K": [677, 478, 281, 98], "600 K": [748, 550, 352, 162], "900 K": [812, 615, 417, 230]}}, "conductivity_over_relaxation_time_1e18_per_ohm_m_s": {"300 K": [0.012, 0.12, 1.2, 12], "600 K": [0.011, 0.11, 1.1, 10], "900 K": [0.0089, 0.089, 0.89, 8.2]}, "conductivity_over_relaxation_time_by_axis_1e18_per_ohm_m_s": {"best conducting": {"300 K": [0.032, 0.32, 3.2, 31], "600 K": [0.028, 0.28, 2.8, 26], "900 K": [0.023, 0.23, 2.3, 21]}, "second": {"300 K": [0.0042, 0.042, 0.42, 4.0], "600 K": [0.0036, 0.036, 0.35, 3.3], "900 K": [0.0029, 0.029, 0.29, 2.7]}, "third": {"300 K": [0.0011, 0.011, 0.11, 0.86], "600 K": [0.0008, 0.008, 0.079, 0.69], "900 K": [0.00066, 0.0066, 0.066, 0.61]}}, "fermi_level_below_the_valence_band_top_eV": {"300 K": [-0.15, -0.09, -0.03, 0.06], "600 K": [-0.35, -0.23, -0.11, 0.03], "900 K": [-0.57, -0.39, -0.21, -0.02]}, "conductivity_mass_in_electron_masses": {"300 K": [2.3, 2.3, 2.3, 2.4], "600 K": [2.6, 2.6, 2.6, 2.8], "900 K": [3.2, 3.2, 3.2, 3.4]}, "seebeck_mass_in_electron_masses": {"300 K": [5.0, 5.0, 5.0, 4.4], "600 K": [4.0, 4.0, 4.0, 3.6], "900 K": [3.3, 3.3, 3.3, 3.0]}, "highest_power_factor_over_relaxation_time_1e10_W_per_m_K2_s": {"300 K": 18, "600 K": 29, "900 K": 31}, "doping_at_that_power_factor_per_cm3": {"300 K": 6e+20, "600 K": 9e+20, "900 K": 1e+21}, "seebeck_coefficient_at_that_power_factor_microvolt_per_K": {"300 K": 163, "600 K": 181, "900 K": 194}, "gap_of_these_bands_eV": 2.75}, "ground_state": {"method": "r²SCAN", "program": "dft", "energy_above_hull_meV_per_atom": 38, "magnetic_order": "none"}, "notes_on_the_results": {"notes": ["The bands have a gap of 2.75 eV, against a gap of 2.75 eV without spin–orbit coupling.", "Within 0.3 eV of their top, the valence bands have maxima at the zone-boundary point k = (1, 0, 0) (one valley). Here k is in the reciprocal axes of the conventional cell. Valleys with a barrier of under 15 meV between them count as one.", "The values without an axis are for grains of all orientations side by side. In so low a symmetry the axes are the conductivity's principal ones, which are found anew at each doping and temperature. It can conduct under 5% as well along the third as it does at best, so the coefficient there is of little use.", "The highest power factor is sought among the dopings of 10¹⁷ to 10²¹ per cm³ that give the coefficient the carriers' own sign, and leave the Fermi level within 0.5 eV of the gap. At 900 K it is still rising at one of those limits."], "on_the_method": {"known_error": "In our only tests with gaps over 1 eV in r²SCAN, on three oxides and TiCoSb, whose gaps reach 2.2 eV, it fell short of all 14 measured coefficients, typically by a third."}}, "run_times": {"this_property": ["r²SCAN+SOC single point with band energies, 3 runs (20 atoms, 48 k-points): from 25 s (bands at 49 k-points) to 70 s (bands at 249 k-points) on 16 vCPUs (AMD EPYC), summing to 2.0 min.", "BoltzTraP2, band interpolation and Boltzmann transport (20 atoms, 10 bands, 322 irreducible k-points): 8 s on 4 vCPUs (Intel Xeon).", "BoltzTraP2, band interpolation and search for valleys (20 atoms, 10 bands, 322 irreducible k-points): 3 s on 4 vCPUs (Intel Xeon).", "Together these used 33 vCPU-minutes."]}}